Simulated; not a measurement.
{"formula": "BaSr3Ir2", "space_group": "C2/m", "property": "magnetic moments under pressure", "method": {"name": "r²SCAN+rVV10, from cells of slightly less and more volume with the shape and atoms relaxed, at 0 K", "program": "dft", "known_error": "In our tests of r²SCAN on three strongly magnetic metals, the net moment's fall with pressure was within 12% of the measured one in two of them, but three times too small in YFe₂, and in 29 crystals whose d ln m/d ln V was 1 or more, another meta-GGA found no magnetic order in half, and typically differed by a factor of two in the rest."}, "notes": ["Its molecules, chains or layers are only weakly bound to one another, so the modulus, and any slope per GPa, is rough.", "The values leave out spin–orbit coupling."], "caution": "The crystal's structure or ground state is in some doubt; see the notes after the results.", "values": {"log_moment_slope_with_log_volume": -0.88, "hydrostatic_bulk_modulus_GPa": 21.1}, "structure": {"cell": {"a": 18.538, "b": 4.526, "c": 12.311, "beta": 117.14}, "sites": [["Ba", "4i", 0.1583, 0, 0.2392], ["Sr", "4i", 0.1665, 0, 0.7474], ["Sr", "4i", 0.4104, 0, 0.5546], ["Sr", "4i", 0.4109, 0, 0.0685], ["Ir", "4i", 0.2396, 0, 0.0242], ["Ir", "4i", 0.2402, 0, 0.5249]], "relaxed_in": "r²SCAN+rVV10", "starting_structure": "a calculated one from the Alexandria database"}, "ground_state": {"method": "r²SCAN+rVV10", "program": "dft", "energy_above_hull_meV_per_atom": 36, "magnetic_order": "ferrimagnetic", "kind_of_order_is_decided_in_this_method": false}, "notes_on_the_results": {"notes": ["With 2% less and more volume (steps of 0.02 in ln V), and the shape and atoms relaxed, in the same magnetic order, the pressure changes by +0.46 and −0.38 GPa, which is a bulk modulus of 21.1 GPa. Each 1% of volume changes a by 0.48%, b by 0.08% and c by 0.62%, and the angles too.", "The integral of the spin density's size, which is 0.22 μB per atom, changes by +1.93% when squeezed and by −1.60% when stretched, so d ln m/d ln V is −0.88. The net moment changes by +0.015 and −0.013 μB per formula unit.", "The remaining notes are on the crystal's structure and ground state.", "The magnetic order is undecided, since a rougher run with opposed spins, which are slight within the atomic spheres, ended near or below parallel spins and wasn't followed up. DFT often gives a metal weak moments that the real one lacks, so this one's may not be real."]}, "run_times": {"this_property": ["r²SCAN+rVV10 relaxation in a fixed cell, 9 runs (12 atoms, 225 k-points, spin-polarised): from 67 s (1 step) to 6.4 min (3 steps) on 16 vCPUs, summing to 21 min."]}}